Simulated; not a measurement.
{"formula": "Rh2Pt6Zn", "space_group": "P4_2/mnm", "property": "band gap", "method": {"name": "HSE06, without phonons or spin–orbit coupling", "program": "dft", "known_error": "In our tests HSE06 closed several narrow gaps, of up to 0.3 eV, and an optical one of 0.75 eV. A zero can also be false where the real crystal has a lower symmetry."}, "structure": {"cell": {"a": 8.26, "c": 3.884}, "sites": [["Rh", "4f", 0.3347, 0.3347, 0], ["Pt", "4g", 0.3385, 0.6615, 0], ["Pt", "8i", 0.0007, 0.3276, 0], ["Zn", "2a", 0, 0, 0]], "relaxed_in": "r²SCAN", "starting_structure": "a calculated one from the Alexandria database"}, "values": {"band_gap_eV": 0.0, "band_gap_with_spin_orbit_eV": null}, "ground_state": {"method": "r²SCAN", "program": "dft", "energy_above_hull_meV_per_atom": 28, "band_gap_eV": 0.0, "band_gap_with_spin_orbit_eV": 0.0, "magnetic_order": "none"}, "notes_on_the_results": {"notes": ["HSE06 with spin–orbit coupling wasn't run, since so plain a metal would have no gap with it either."]}, "run_times": {"this_property": ["HSE06 single point with band energies (18 atoms, 64 k-points, bands at 9 k-points): 1.8 min on 16 vCPUs (Intel Xeon)."]}}